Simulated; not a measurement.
{"formula": "CsSmGeS4", "space_group": "P2_12_12_1", "property": "band gap", "method": {"name": "HSE06, without phonons or spin–orbit coupling", "program": "our DFT code", "known_error": "In our tests on six semiconductors with 4f electrons in the core, HSE06's gap was narrower than the measured one, mostly an edge of absorption, by 0.35 eV on average and by up to 0.6."}, "notes": ["Real 4f levels can lie within the gap, and absorb light below it.", "Coordinates of k are in the reciprocal axes of the conventional cell.", "The remaining notes are on the crystal's structure and ground state.", "Sm is calculated as trivalent, with its 4f electrons held in the core, so their moment and levels are left out. Its PAW file is pslibrary's, regenerated with an added f projector that was set by agreement with VASP.", "Sm's empty 4f level may really lie below the conduction band, and narrow the gap."], "structure": {"cell": {"a": 6.478, "b": 6.766, "c": 17.681}, "sites": [["Cs", "4a", 0.0069, 0.0087, 0.0314], ["Sm", "4a", 0.2067, 0.0168, 0.7729], ["Ge", "4a", 0.2094, 0.5175, 0.1647], ["S", "4a", 0.0596, 0.0144, 0.4095], ["S", "4a", 0.0613, 0.2443, 0.6447], ["S", "4a", 0.0995, 0.7527, 0.6525], ["S", "4a", 0.106, 0.5763, 0.2818]], "relaxed_in": "r²SCAN+rVV10", "starting_structure": "a calculated one from the Materials Project"}, "values": {"band_gap_eV": 3.45, "gap_type": "indirect", "valence_top_at": "Γ", "conduction_bottom_at": "zone-boundary point k = (0.5, 0, 0.5)", "least_direct_gap_eV": 3.58, "least_direct_gap_at": "Γ"}, "ground_state": {"method": "r²SCAN+rVV10", "program": "our DFT code", "energy_above_hull_meV_per_atom": 0, "band_gap_eV": 2.8, "magnetic_order_without_4f_moments": "none"}, "run_times": {"this_property": ["Our DFT code, HSE06 single point with band energies (28 atoms, 18 k-points, bands at 6 k-points): 7.8 min on 32 vCPUs (AMD EPYC)."]}}